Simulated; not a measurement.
{"formula": "RbBaMnO4", "space_group": "Pnma", "property": "Bader charges", "method": {"name": "r²SCAN+U (U = 1.7 eV on Mn), with Bader's analysis of the density", "program": "our DFT code", "known_error": "In our tests on over 100 crystals, our DFT code's and VASP's mean charges of an element differed by 0.01 e in the median, and by about 0.3 e at most, in perchlorates, where our DFT code's match a calculation with all the electrons."}, "notes": ["A Bader charge is not an oxidation state: in a salt it's usually smaller, and in an alloy it also counts how the atoms share the space.", "Our own script averages the atoms' charges, and gives any maximum of the density on a bond between two like atoms of a non-metal or metalloid to those atoms.", "The remaining notes are on the crystal's structure and ground state.", "In our tests on oxides, the gap in r²SCAN with a U missed measured ones by 0.5 eV on average, and was about as often too wide as too narrow.", "r²SCAN+U can choose the wrong magnetic order, or give one to a crystal that really has none."], "caution": "The crystal's structure or ground state is in some doubt; see the notes after the results.", "structure": {"cell": {"a": 7.905, "b": 5.876, "c": 10.315}, "sites": [["Rb", "4c", 0.1547, 0.25, 0.0852], ["Ba", "4c", 0.4939, 0.25, 0.8075], ["Mn", "4c", 0.2303, 0.25, 0.4165], ["O", "4c", 0.0171, 0.25, 0.4204], ["O", "4c", 0.303, 0.25, 0.5714], ["O", "8d", 0.2039, 0.5122, 0.8392]], "relaxed_in": "r²SCAN+U (U = 1.7 eV on Mn)", "starting_structure": "a calculated one from the Materials Project"}, "values": {"mean_charges_e": {"Rb": 0.85, "Ba": 1.64, "Mn": 1.93, "O": -1.11}, "mean_basin_volumes_Å3": {"Rb": 23.8, "Ba": 23.8, "Mn": 7.5, "O": 16.2}}, "ground_state": {"method": "r²SCAN+U", "program": "our DFT code", "energy_above_hull_meV_per_atom": 0, "magnetic_order": "ferromagnetic", "kind_of_order_is_decided_in_this_method": false}, "notes_on_the_results": {"notes": ["The remaining notes are on the crystal's structure and ground state.", "The magnetic order is undecided, since the lowest states are too close to rank with confidence.", "The gap depends on the order: in r²SCAN+U and on the same k-points, another state, with opposed spins and no net moment, has a gap that is 0.11 eV wider."]}, "run_times": {"this_property": ["Our DFT code, r²SCAN+U single point with Bader charges (28 atoms, 90 k-points, spin-polarised): 76 s on 16 vCPUs (AMD EPYC)."]}}